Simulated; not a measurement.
{"formula": "Mg2SiO4", "space_group": "Pnma", "property": "relaxed structure and ground state", "method": {"name": "r²SCAN+D4", "program": "dft", "in_general": "The crystal is relaxed with density functional theory in a plane-wave PAW code, using r²SCAN+D4, with spin. That is r²SCAN, a meta-GGA functional, with the D4 correction for dispersion forces. DFT starts from a learned potential's guess (PET-MAD or PET-OMat) where that lies near the starting structure, and from the starting structure too where the guess goes far. A few collinear magnetic orders are tried wherever a moment survives, and the relaxation keeps the starting symmetry unless such an order lowers it. All this is at 0 K, for perfectly ordered crystals, without zero-point energy, spin–orbit coupling or a Hubbard U. D4 adds an attraction between pairs of atoms, whose strength goes by their elements, their numbers of neighbours and their estimated charges, and a term for triples. For many elements the pairs' strength can change abruptly with the number of neighbours, which put steps of up to 40 meV per atom in the energies of their measured crystals as we scaled the cells. Such steps turned up with Be, Na, Mg, K, Ca, Cr, Mn, Fe, Co, Ni, Rb, Sr, Tc, Ru, Pd, In, Sn, Cs, Ba, Eu, Re, Os, Tl and Pb, though seldom with some of them. Smaller ones, of up to about 7 meV per atom, also turned up with some of the other elements, most often Mo and W."}, "notes": ["The dispersion term of r²SCAN+D4 can change abruptly with an atom's number of neighbours. As we scaled measured crystals' cells, this put steps of up to 29 meV per atom in the energies of some with Mg. We didn't check this crystal or its elements' references for such a step. One could make its cell and energy wrong."], "structure": {"cell": {"a": 10.187, "b": 5.965, "c": 4.746}, "sites": [["Mg", "4a", 0, 0, 0], ["Mg", "4c", 0.2232, 0.25, 0.4915], ["Si", "4c", 0.4064, 0.25, 0.9258], ["O", "4c", 0.0536, 0.25, 0.7223], ["O", "4c", 0.4086, 0.25, 0.2661], ["O", "8d", 0.1629, 0.5324, 0.2764]], "relaxed_in": "r²SCAN+D4", "starting_structure": "a measured one from the Crystallography Open Database", "before_relaxation": {"space_group": "Pnma", "cell": {"a": 10.201, "b": 5.983, "c": 4.755}, "sites": [["Mg", "4a", 0, 0, 0], ["Mg", "4c", 0.2227, 0.25, 0.4915], ["Si", "4c", 0.406, 0.25, 0.9264], ["O", "4c", 0.0531, 0.25, 0.7211], ["O", "4c", 0.4084, 0.25, 0.2653], ["O", "8d", 0.1627, 0.5332, 0.2778]]}}, "values": {"volume_Å3_per_atom": 10.3, "density_g_per_cm3": 3.24, "formation_energy_eV_per_atom": -3.13, "band_gap_eV": 5.69, "least_direct_gap_eV": 5.69, "magnetic_order": "none"}, "measured": ["Measured at an unlisted temperature: a = 10.201 Å, b = 5.983 Å and c = 4.755 Å (Yamazaki and Toraya, Journal of Applied Crystallography, 1999; COD 9014297). The relaxed volume is 0.6% smaller. In the measured cell, the relaxed fractional coordinates put every atom within 0.01 Å of its measured place."], "notes_on_the_results": {"notes": ["Relaxed Mg₂SiO₄: space group Pnma, 28 atoms in the primitive cell, 10.30 Å³ per atom, 3.24 g/cm³", "Neighbours: Mg1 has 6 O (2 at 2.06, 2 at 2.08 and 2 at 2.12 Å) [MgO₆ octahedron, angles 75 to 105°]. Mg2 has 6 O at 2.05 to 2.20 Å [MgO₆ octahedron, angles 72 to 109°]. Si has 4 O (1 at 1.62, 2 at 1.64 and 1 at 1.66 Å) [SiO₄ tetrahedron, angles 102 to 116°]. O1 has 1 Si at 1.66 Å and 3 Mg (1 at 2.05 and 2 at 2.06 Å). O2 has 1 Si at 1.62 Å and 3 Mg (2 at 2.08 and 1 at 2.17 Å). O3 has 1 Si at 1.64 Å and 3 Mg (1 at 2.06, 1 at 2.12 and 1 at 2.20 Å). The shortest Mg–Si distance is 2.69 Å, Mg–Mg 2.98 Å and Si–Si 3.61 Å.", "Formation energy: −3.130 eV per atom, from hcp Mg (space group P6_3/mmc), Si (space group Fd-3m) and O₂ molecules.", "Magnetism: no moments survive from a start with parallel spins.", "Band gap (r²SCAN+D4): 5.69 eV, direct, at Γ."]}, "run_times": {"this_calculation": ["r²SCAN+D4 single point (28 atoms, 36 k-points, spin-polarised): 58 s on 4 vCPUs (Intel Xeon).", "r²SCAN+D4 single point (28 atoms, 140 k-points): 5 s on 16 vCPUs (AMD EPYC).", "r²SCAN+D4 relaxation (28 atoms, 36 k-points, 19 steps): 57 s on 16 vCPUs (AMD EPYC).", "r²SCAN+D4 single point with band energies (28 atoms, 36 k-points, bands at 72 k-points): 7 s on 16 vCPUs (AMD EPYC).", "r²SCAN+D4 single point with band energies (28 atoms, 36 k-points, bands at 4 k-points): 13 s on 4 vCPUs (Intel Xeon).", "Together these used 23 vCPU-minutes."]}}